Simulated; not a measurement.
{"formula": "ErSCl", "space_group": "Pmmn", "property": "large polarons", "method": {"name": "r²SCAN+rVV10, by Fröhlich's model and Feynman's solution of it, from the band masses, the Born charges and the vibrations at Γ, with the response to a field in r²SCAN", "program": "our DFT code", "known_error": "In our tests on six simple semiconductors and halides, the electrons' coupling lay within 20% of the value that follows from measurements in five (listed by Devreese, arXiv:cond-mat/0004497) and was half of it in CuCl (whose measured phonon we took from memory), and holes, edges of d or f bands and compounds of Pb, Bi or Po weren't tested; none of those tests used our PAW files with 4f in the core."}, "notes": ["With 4f held in the core, the band edges are those of the other electrons, and the real crystal may have a 4f level between them.", "Masses are in electron masses, at the polar phonons' energy from each band edge, and α is the Fröhlich coupling. The model leaves out short-range forces, which can trap a carrier whatever its α.", "Here k is in the reciprocal vectors of the cell that is given.", "The remaining notes are on the crystal's structure and ground state.", "Er is calculated as trivalent, with its 4f electrons held in the core, so their moment and levels are left out. Its PAW file is pslibrary's, regenerated with an added f projector that was set by agreement with VASP.", "The gap in r²SCAN+rVV10 is usually too narrow, but the 4f levels that are left out, above all Pr's and Tb's, can really lie inside a wide gap, and make the real one narrower still."], "values": {"electron_frohlich_coupling": 2.32, "electron_polaron_binding_meV": 79, "electron_polaron_mass_m_e": 1.1, "hole_frohlich_coupling": 2.72, "hole_polaron_binding_meV": 94, "hole_polaron_mass_m_e": null, "mean_longitudinal_polar_phonon_meV": 33}, "structure": {"origin_choice": 2, "cell": {"a": 3.926, "b": 5.295, "c": 7.424}, "sites": [["Er", "2a", 0.25, 0.25, 0.153], ["S", "2b", 0.25, 0.75, 0.099], ["Cl", "2b", 0.25, 0.75, 0.6121]], "relaxed_in": "r²SCAN+rVV10", "starting_structure": "a calculated one from the Materials Project"}, "ground_state": {"method": "r²SCAN+rVV10", "program": "our DFT code", "energy_above_hull_meV_per_atom": 0, "magnetic_order_without_4f_moments": "none"}, "notes_on_the_results": {"notes": ["ε∞ is 4.21 and ε₀ is 10.1, and 1/ε∞ − 1/ε₀, as a mean over directions, is 0.134. The longitudinal polar modes that screen most lie between 24 and 43 meV.", "Electrons, at Γ: the conductivity mass is 0.65, and α uses ⟨√m⟩² = 0.69. Summed over the polar modes, α is 2.32, and with a mean phonon of 33 meV the length √(ħ/2mω) is 12.9 Å. The polaron is bound by 79.1 meV, and its mass is 1.1. With the band's anisotropy, the coupling adds to the polaron's mass, to first order, as α = 2.57 would in a round band. By direction and band, the masses run from about 0.39 to 1.6 or more, so one mass stands for them only roughly. Another valley at a point near k = (0.42, 0.08, 0), 0.09 eV further from the gap, is left out.", "Holes, at the zone-boundary point k = (0, 0, 0.5): the conductivity mass is 0.55, and α uses ⟨√m⟩² = 1.1. Summed over the polar modes, α is 2.72, and with a mean phonon of 33 meV the length √(ħ/2mω) is 10.4 Å. The polaron is bound by 94.2 meV, and its mass is 1.6. With the band's anisotropy, the coupling adds to the polaron's mass, to first order, as α = 4.68 would in a round band. By direction and band, the masses run from about 0.19 to 540 or more, so one mass stands for them only roughly. The conductivity mass and the polaron's mass are unsure, since they depend on how the band is interpolated and averaged between the calculated directions. The band is no ellipsoid, and by a rough estimate its warping could change the polaron's mass by over a fifth. So the polaron's mass counts as no value.", "Each band within 0.12 eV of an edge is calculated out to 0.4 Å⁻¹ from it, and interpolated smoothly between the calculated directions. The conductivity mass is from the carriers' mean squared speed in those bands, by Boltzmann's weights. Their kT is set to two fifths of the phonons' energy, so that a parabolic band's current would be carried at that energy.", "For the coupling and the range of masses, a band is taken as a parabola in each direction, which understates α and the polaron's mass where it flattens further out. Where it doesn't reach the phonons' energy, the parabola is fitted where it comes nearest to that, and is rough. In the coupling, a split-off band counts by its Boltzmann factor at 300 K, or is left out if it's over 0.04 eV away and flat in some direction. A polaron's mass is the conductivity mass times the factor that Feynman's whole solution gives for the ellipsoid that best fits its band."]}, "run_times": {"this_property": ["Our DFT code, r²SCAN+rVV10 finite-difference Γ-point phonons with their ground state (6 atoms, 72 k-points): 84 s on 16 vCPUs (AMD EPYC).", "Our DFT code, r²SCAN DFPT permittivity and Born charges with their ground state (6 atoms, 72 k-points, 192-point k-mesh for the field's response in a reduced basis, 576-point k-mesh for the sum of the electric susceptibility): 88 s on 4 vCPUs (AMD EPYC).", "Our DFT code, r²SCAN+rVV10 single point with band energies, 5 runs (6 atoms, 72 k-points): from 9 s (bands at 7 k-points) to 12 s (bands at 56 k-points) on 4 vCPUs (AMD EPYC), summing to 50 s.", "Our DFT code, r²SCAN+rVV10 single point with band energies, 2 runs (6 atoms, 72 k-points): 3 s (bands at 10 k-points) and 13 s (bands at 169 k-points) on 16 vCPUs (Intel Xeon).", "Together these used 36 vCPU-minutes."]}}